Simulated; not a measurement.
{"formula": "Rb3SmBi2Te6", "space_group": "C2/m", "property": "refractive index and optical absorption", "method": {"name": "r²SCAN+rVV10 by independent particles, moved to HSE06's gap, without excitons, local fields, phonons or spin–orbit coupling", "program": "our DFT code", "known_error": "We have no test with 4f electrons held in the core, and in our tests on 54 other crystals with direct gaps over 1.2 eV, it missed the refractive index measured below the gap by 3% on average."}, "notes": ["The onsets share the error of HSE06's gap. In our tests on 56 compounds of Tl, Pb or Bi, HSE06 without spin–orbit coupling missed the measured gap by 0.5 eV on average, and was usually too wide.", "Coordinates of k are in the reciprocal axes of the conventional cell.", "The remaining notes are on the crystal's structure and ground state.", "Sm is calculated as trivalent, with its 4f electrons held in the core, so their moment and levels are left out. Its PAW file is pslibrary's, regenerated with an added f projector that was set by agreement with VASP.", "Sm's empty 4f level may really lie below the conduction band, and narrow the gap.", "Without spin–orbit coupling, the gap in r²SCAN+rVV10 of a compound of Pb, Bi or Po can be far wider than the real one, as it is in PbTe and Bi₂Te₃."], "structure": {"cell": {"a": 7.919, "b": 13.715, "c": 8.851, "beta": 107.35}, "sites": [["Rb", "2a", 0, 0, 0], ["Rb", "4g", 0, 0.3329, 0], ["Sm", "2d", 0, 0.5, 0.5], ["Bi", "4h", 0, 0.1666, 0.5], ["Te", "4i", 0.2348, 0, 0.7051], ["Te", "8j", 0.2351, 0.3332, 0.7049]], "relaxed_in": "r²SCAN+rVV10", "starting_structure": "a calculated one from the Alexandria database"}, "values": {"refractive_index_at_long_wavelengths": 2.97, "electronic_permittivity": 8.83, "refractive_index_at_589_nm": 3.68, "refractive_index_at_589_nm_by_polarisation": {"perpendicular to the ab plane": 3.14, "along b": 3.92, "along a": 3.93}, "birefringence_at_long_wavelengths": 0.333, "birefringence_at_589_nm": 0.785, "abbe_number": null, "onset_of_direct_absorption_at_1_per_μm_eV": 2.47, "onset_above_band_gap_eV": 0.15, "onset_of_direct_absorption_at_10_per_μm_eV": 2.53, "direct_absorption_at_589_nm_per_μm": 0, "efficiency_of_an_ideal_solar_cell_0.5_μm_thick_by_direct_absorption_percent": 12.2}, "ground_state": {"method": "r²SCAN+rVV10", "program": "our DFT code", "energy_above_hull_meV_per_atom": 5, "magnetic_order_without_4f_moments": "none"}, "notes_on_the_results": {"notes": ["Every transition is moved up by 0.23 eV, which makes the least direct gap 2.45 eV, as in HSE06. The band gap in HSE06 is 2.31 eV, and without phonons nothing is absorbed between the two.", "The transition across r²SCAN+rVV10's least direct gap, at the zone-boundary point k = (0, 0, 0.5), is forbidden or nearly so: its Kane energy 2|p|²/m is under 0.01 eV. The first transition at that point whose mean Kane energy is 1 eV or more lies 0.28 eV higher. But absorption is strong just above that gap, so the transition across the least direct gap doesn't describe the edge.", "The polarisations' onsets lie close together: their spread, from where one reaches 1 per μm to where all do, is 0.07 eV.", "Up to 9 eV, the mean ε₂, smoothed by 0.1 eV, has peaks of 16 at 3.4 eV and 6.9 at 5.5 eV.", "The mean index rises by 1.9450 from 656 to 486 nm, for an Abbe number of 1.4, which doesn't count, since the crystal absorbs at or near those wavelengths.", "Sunlight (AM1.5G) offers 8.7 mA/cm² above the band gap of 2.31 eV, of which a film 500 nm thick on a mirror, with no reflection at its front, absorbs 6.6 by direct transitions. With only the radiative loss of a perfect absorber with that gap, a film's efficiency would be 12.2%.", "With Bi, spin–orbit coupling could lower the edge by anything from almost nothing to about 1.2 eV, and no value from this spectrum is corrected for that. If p, d or f levels of Bi and Te form a band edge, spin–orbit coupling mixes them, which can brighten a weak or forbidden transition, though not one that parity forbids. The 4f electrons of Sm are held in the core, so every transition from or to them is missing, and the real crystal can absorb light below these onsets."]}, "run_times": {"this_property": ["Our DFT code, HSE06 single point with band energies (12 atoms, 3×3×3 k-mesh, bands at 9 k-points): 2.5 min on 16 vCPUs (AMD EPYC).", "Our DFT code, r²SCAN+rVV10 single point with independent-particle optics (12 atoms, 36 k-points, 165 bands, k·p interpolation between the k-points): 76 s on 4 vCPUs (Intel Xeon).", "Our DFT code, r²SCAN+rVV10 single point with independent-particle optics (12 atoms, 36 k-points, 1 k-point for the optics, 31 empty bands): 46 s on 4 vCPUs (Intel Xeon).", "Together these used 47 vCPU-minutes."]}}